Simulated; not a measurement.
{"formula": "W3Cr2", "space_group": "P4/mmm", "property": "Bader charges", "method": {"name": "r²SCAN, with Bader's analysis of the density", "program": "our DFT code", "known_error": "In our tests on over 100 crystals, our DFT code's and VASP's mean charges of an element differed by 0.01 e in the median, and by about 0.3 e at most, in perchlorates, where our DFT code's match a calculation with all the electrons."}, "notes": ["Sites are numbered by element in the order of the structure's list, and are given only where an element's atoms differ by 0.05 e or more.", "A Bader charge is not an oxidation state: in a salt it's usually smaller, and in an alloy it also counts how the atoms share the space.", "Our own script averages the atoms' charges, and gives any maximum of the density on a bond between two like atoms of a non-metal or metalloid to those atoms.", "Electrons between the atoms, as in an electride, count as an atom's unless the density has a maximum there.", "The values leave out spin–orbit coupling.", "The remaining notes are on the crystal's structure and ground state.", "r²SCAN puts the magnetic metals Cr, Fe and Co too low in energy beside many of their compounds, so one that has been made can seem unstable, most of all where that element is among its competing phases."], "caution": "The crystal's structure or ground state is in some doubt; see the notes after the results.", "structure": {"cell": {"a": 3.047, "c": 15.237}, "sites": [["W", "1a", 0, 0, 0], ["W", "1d", 0.5, 0.5, 0.5], ["W", "2g", 0, 0, 0.1961], ["W", "2g", 0, 0, 0.3927], ["Cr", "2h", 0.5, 0.5, 0.0982], ["Cr", "2h", 0.5, 0.5, 0.2947]], "relaxed_in": "r²SCAN", "starting_structure": "a calculated one from the Alexandria database"}, "values": {"mean_charges_e": {"W": -0.17, "Cr": 0.26}, "charges_of_unlike_sites_e": {"W1": -0.25, "W2": -0.06, "W3": -0.25, "W4": -0.11}, "mean_basin_volumes_Å3": {"W": 16.3, "Cr": 10.9}}, "ground_state": {"method": "r²SCAN", "program": "our DFT code", "energy_above_hull_meV_per_atom": 143, "magnetic_order": "ferromagnetic", "kind_of_order_is_decided_in_this_method": false}, "notes_on_the_results": {"notes": ["The remaining notes are on the crystal's structure and ground state.", "The magnetic order is undecided, since the lowest states are too close to rank with confidence. DFT often gives a metal weak moments that the real one lacks, so this one's may not be real."]}, "run_times": {"this_property": ["Our DFT code, r²SCAN single point with Bader charges (10 atoms, 676 k-points, spin-polarised): 40 s on 16 vCPUs (AMD EPYC)."]}}